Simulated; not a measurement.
{"formula": "K2NpPuO6", "space_group": "Fm-3m", "property": "magnetic ground state among collinear orders", "method": {"name": "r²SCAN", "program": "dft", "known_error": "On compounds of Ce, Yb and the actinides in our tests, it told rightly whether a magnet has a net moment or is an antiferromagnet in 29 of 41, and gave moments to 30 of 43 that have no magnetic order."}, "notes": ["The moments are spins alone, and a site's is that within a sphere whose radius is about 0.4 of its atom's shortest bond.", "The values with spin–orbit coupling rest on a further run, with no atom moved and the spins started along c. All the others leave it out. A small change in an actinide's spin doesn't show that the coupling matters little.", "A partly filled 5f shell has several states in r²SCAN, and a calculation can end in one that is up to 0.1 eV per atom above the lowest, with another gap and another ranking of the magnetic orders.", "The moments on neptunium and plutonium are the spins alone, without the orbital moment, which opposes the spin and is usually as large or larger. The real moments on neptunium and plutonium, and their order, may be quite different, or they may vanish.", "r²SCAN puts the filled 5f levels of neptunium and plutonium too high and the empty ones too low, so the real gap may be much wider than r²SCAN's, as it was by 1.5 to 2 eV in our tests of three dioxides.", "With spin–orbit coupling a gap in r²SCAN is usually too narrow, so it needn't be nearer the real one than the gap without."], "caution": "Some of these results are doubtful; see the notes after them.", "structure": {"cell": {"a": 8.56}, "sites": [["K", "8c", 0.25, 0.25, 0.25], ["Np", "4a", 0, 0, 0], ["Pu", "4b", 0.5, 0.5, 0.5], ["O", "24e", 0.2414, 0, 0]], "relaxed_in": "r²SCAN", "starting_structure": "a calculated one from the Alexandria database"}, "values": {"magnetic_order": "antiferromagnetic", "kind_of_order_is_decided_in_this_method": true, "net_moment_μB_per_formula_unit": 0.0, "site_moments_μB": {"Np": [1.06, -1.06], "Pu": [3.48, -3.48], "O": [0.06, -0.06, 0.02, -0.02]}, "with_spin_orbit": {"sizes_of_spin_moments_μB": {"Np": 0.99, "Pu": 3.28}}, "without_it_on_the_same_k_points": {"sizes_of_spin_moments_μB": {"Np": 1.06, "Pu": 3.48}}, "list_of_orders": [{"order": "the ground state's order (spins opposed in 2/3 of the Pu–Pu pairs at 6.04 Å and 2/3 at 6.07 Å)", "energy_meV_per_magnetic_atom": -1.6}, {"order": "spins opposed in 2/3 of the Pu–Pu pairs at 6.04 Å and 1/3 at 6.07 Å", "energy_meV_per_magnetic_atom": -0.6}, {"order": "parallel spins on Pu with Np opposed", "energy_meV_per_magnetic_atom": 0}, {"order": "spins opposed in none of the Pu–Pu pairs at 6.04 Å and all at 6.07 Å", "energy_meV_per_magnetic_atom": 0.5}]}, "ground_state": {"method": "r²SCAN", "program": "dft", "energy_above_hull_meV_per_atom": 48}, "notes_on_the_results": {"notes": ["By their coarse meshes of k-points, the list's energies can be several meV off.", "Spins are opposed in 1/3 of the Np–Pu pairs at 4.28 Å and in 2/3 of the Np–Np pairs at 6.05 Å. The spins form alternating (100) layers, 4.3 Å apart. The pairs that O bridges at over 140° are Np–O–Pu at 4.28 Å (180°), 1/3 opposed.", "This is the lowest state found from 21 collinear starts. The list's distances and energies, per Np or Pu atom, are from rougher runs with fewer k-points, on one structure close to the final one. With the full k-points, this state lies 1.6 meV per Np or Pu atom below the state whose large Pu spins are parallel. Its orbitals stay ordered only under a strain of 1.5%, more than they cause, so that was kept, and its energy is a little above its minimum.", "The starting structure's symmetry leaves electrons in a partly filled degenerate level, so strains that split it were tried too, and led to this state. Parallel spins weren't found with the same distortion, so the small difference between the two may hold more than a coupling of the spins.", "Spin–orbit coupling, which the search of orders leaves out, splits an f shell's levels by itself, so the real crystal may gain nothing by distorting.", "A distortion to a lower symmetry strains the crystal by up to 0.6% and shifts atoms by up to 0.02 Å, which is averaged out in the structure that is given."]}}